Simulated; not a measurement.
{"formula": "GaPO4", "space_group": "P3_121", "property": "piezoelectric response", "method": {"name": "r²SCAN, from the Berry phases and stresses of strained cells, the Born charges and the vibrations at Γ, at 0 K", "program": "dft", "known_error": "In our tests of r²SCAN on three crystals like wurtzite, d₃₃ was 2 to 20% from the measured one, and a soft crystal's coefficients, or those whose electrons' and atoms' parts largely cancel, can be much further off."}, "notes": ["The coefficients are the independent ones of one domain, in Voigt's notation, with x along a and y in the plane of a and b. e is for a held strain, and d for a free crystal.", "The remaining notes are on the crystal's structure and ground state.", "The gap in r²SCAN is typically 20 to 30% too narrow, by our tests."], "structure": {"cell": {"a": 4.904, "c": 11.082}, "sites": [["Ga", "3a", 0.4561, 0, "1/3"], ["P", "3b", 0.4559, 0, "5/6"], ["O", "6c", 0.0886, 0.6808, 0.2746], ["O", "6c", 0.1343, 0.7259, 0.7951]], "relaxed_in": "r²SCAN", "starting_structure": "a measured one from the Crystallography Open Database"}, "values": {"largest_longitudinal_e_C_per_m2": 0.22, "largest_longitudinal_d_pC_per_N": 4.9, "largest_shear_d_pC_per_N": 9.9, "size_of_hydrostatic_d_pC_per_N": 0.0, "largest_longitudinal_g_mV_m_per_N": 94.3, "largest_thickness_coupling_k2_percent": 1.5, "largest_shear_thickness_coupling_k2_percent": 4.5, "largest_clamped_film_e31f_C_per_m2": 0.33, "largest_harvesting_figure_GPa": 2.2, "e_C_per_m2": {"e11": 0.22, "e14": 0.11}, "d_pC_per_N": {"d11": 4.9, "d14": 1.8}, "elastic_constants_GPa": {"C11": 66.4, "C12": 22.1, "C13": 25.4, "C33": 105, "C44": 37.3, "C14": 3.9}}, "measured": ["Measured: C11 66.58 GPa (alpha-quartz type, single crystal, 298 K).", "Measured: C11 66.52 GPa (single crystal, Brillouin scattering).", "Measured: C11 63.84 GPa (single crystal, 298 K, piezoelectric resonance).", "Measured: C12 21.04 GPa (single crystal, Brillouin scattering).", "Measured: C13 24.87 GPa (alpha-quartz type, single crystal, 298 K).", "Measured: C33 103.9 GPa (single crystal, Brillouin scattering).", "Measured: C33 102.13 GPa (alpha-quartz type, single crystal, 298 K).", "Measured: C44 38.01 GPa (single crystal, Brillouin scattering).", "Measured: C44 37.7 GPa (experiment quoted from Wallnöfer et al.).", "Measured: piezoelectric coefficient d14 1.9 pC/N (low-temperature form, point group 32, single crystal, 298 K, IEC 758 sign convention).", "Measured: piezoelectric coefficient d14 1.9 pC/N.", "Measured: piezoelectric coefficient d14 1.9 pC/N (α, single crystal, 298 K)."], "ground_state": {"method": "r²SCAN", "program": "dft", "energy_above_hull_meV_per_atom": 0, "magnetic_order": "none"}, "notes_on_the_results": {"notes": ["The longitudinal e is largest in size along a, at +0.22 C/m². Of that, −0.21 comes from the electrons with the atoms held, and +0.43 from the atoms' shifts, to which the vibration at 362 cm⁻¹ (56% O, 31% Ga and 13% P, by kinetic energy) gives +0.25.", "A plate's most nearly longitudinal thickness vibration has a coupling k² of up to 1.5%, with the plate's normal along a. Along it, the static permittivity with the cell held is 5.6, and the stiffness against stretching is 66 GPa. A shear thickness vibration's k² is up to 4.5%, with the normal along (x, y, z) = (0.00, 0.99, 0.11). Its motion is along (x, y, z) = (1.00, 0.00, 0.00), with an e of 0.23 C/m² in size and a stiffness at zero field of 23.2 GPa. The static permittivity along that normal is 5.6.", "In a film that its substrate holds in the plane, the transverse coefficient e₃₁,f, which is the charge on its faces for a stretch in the plane, is up to 0.33 C/m² in size, with the film's normal along a. With that normal, e₃₁,f is −0.33 C/m² for a stretch along (x, y, z) = (0.00, 0.94, −0.35), against −0.05 for one across that. Of the −0.33, +0.30 comes from the electrons with the atoms held, and −0.63 from the atoms' shifts, to which the vibration at 1043 cm⁻¹ (73% O and 27% P, by kinetic energy) gives −0.32. The harvesting figure e₃₁,f²/ε is up to 2.2 GPa, with the normal along a, where the film's relative permittivity is 5.7.", "In size, the largest longitudinal d is 4.9 pC/N, along a. The largest voltage coefficient g of a plate with electrodes on its faces, which is d over the free crystal's permittivity, both along its normal, is 94.3 mV m/N, along a. The largest shear coefficient of any cut is 9.9 pC/N in size, with the field along (x, y, z) = (0.00, 1.00, 0.09), and the shear in a plane that contains the field. The crystal isn't polar, so an equal pressure on all sides gives no polarisation."]}, "run_times": {"this_property": ["r²SCAN DFPT Γ-point phonons, permittivity and Born charges with their ground state (18 atoms, 50 k-points, 50-point k-mesh for the density and further k-points of its own for the field's response): 2.3 min on 4 vCPUs (Intel Xeon Platinum 8259CL).", "r²SCAN single point with Berry-phase polarisation, 5 runs (18 atoms, 75 k-points): 29 to 48 s each on 4 vCPUs (AMD EPYC), summing to 3.5 min.", "Together these used 23 vCPU-minutes."]}}